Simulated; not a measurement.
{"formula": "La6CoPt2", "space_group": "P2_1/c", "property": "Bader charges", "method": {"name": "r²SCAN, with Bader's analysis of the density", "program": "our DFT code", "known_error": "In our tests on over 100 crystals, our DFT code's and VASP's mean charges of an element differed by 0.01 e in the median, and by about 0.3 e at most, in perchlorates, where our DFT code's match a calculation with all the electrons."}, "notes": ["Sites are numbered by element in the order of the structure's list, and are given only where an element's atoms differ by 0.05 e or more.", "A Bader charge is not an oxidation state: in a salt it's usually smaller, and in an alloy it also counts how the atoms share the space.", "Our own script averages the atoms' charges, and gives any maximum of the density on a bond between two like atoms of a non-metal or metalloid to those atoms.", "Electrons between the atoms, as in an electride, count as an atom's unless the density has a maximum there.", "The values leave out spin–orbit coupling.", "The remaining notes are on the crystal's structure and ground state.", "r²SCAN puts the magnetic metals Cr, Fe and Co too low in energy beside many of their compounds, so one that has been made can seem unstable, most of all where that element is among its competing phases."], "caution": "The crystal's structure or ground state is in some doubt; see the notes after the results.", "values": {"mean_charges_e": {"La": 0.95, "Co": -1.53, "Pt": -2.08}, "charges_of_unlike_sites_e": {"La1": 0.91, "La2": 0.93, "La3": 1.0}, "mean_basin_volumes_Å3": {"La": 29.8, "Co": 23.5, "Pt": 35.9}}, "structure": {"cell": {"a": 6.957, "b": 7.481, "c": 12.168, "beta": 120.15}, "sites": [["La", "4e", 0.096, 0.0459, 0.2479], ["La", "4e", 0.2565, 0.6811, 0.079], ["La", "4e", 0.3658, 0.1751, 0.0603], ["Co", "2a", 0, 0, 0], ["Pt", "4e", 0.3249, 0.1106, 0.7758]], "relaxed_in": "r²SCAN", "starting_structure": "a calculated one from the Alexandria database"}, "ground_state": {"method": "r²SCAN", "program": "our DFT code", "energy_above_hull_meV_per_atom": 46, "magnetic_order": "ferromagnetic", "kind_of_order_is_decided_in_this_method": false}, "notes_on_the_results": {"notes": ["The remaining notes are on the crystal's structure and ground state.", "The magnetic order is undecided, since a rougher run with opposed spins, which are slight within the atomic spheres, ended near or below parallel spins and wasn't followed up. DFT often gives a metal weak moments that the real one lacks, so this one's may not be real.", "The moments vanish in a run with spin–orbit coupling, so the magnetic order that is given may exist only without it."]}, "run_times": {"this_property": ["Our DFT code, r²SCAN single point with Bader charges (18 atoms, 168 k-points, spin-polarised): 6.7 min on 16 vCPUs (Intel Xeon)."]}}